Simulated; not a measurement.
{"material": "MoIr on InP(001)", "family": "metallic compounds on III–V and II–VI semiconductors", "design": {"semiconductor": "InP", "face": "(001)", "contact": "MoIr"}, "name": "MoIr on InP(001)", "semiconductor": "InP", "semiconductor_face": "(001)", "contact": "MoIr", "contact_structure": "relaxed from COD 1523679", "contact_space_group": "Pmma", "spin": "none, so any magnetic order is left out", "terminating_element": null, "segregated_element": null, "method": "Periodic cells of alternating semiconductor and contact, each with two interfaces and its own orientation of the contact, which takes the strain. The learned potential PET-MAD chose each cell's endings and arrangement. Our DFT code then relaxed all but the semiconductor's middle in r²SCAN (PAW, 480 eV). A barrier joins r²SCAN's Fermi level to the bulk's HSE06 band edges through the electrostatic potential in that middle, with spin–orbit coupling in the valence edge. It and the interface energy are means of the cell's two interfaces. The interface energy is against the bulk semiconductor and the strained contact, whose strain energy is the learned potential's, at the chemical potentials given, which are in the middle of any range that is left free, and against the pure element for any added atoms. That with no reservoir has each cell at the potentials that favour it least, of those that the two crystals allow. A relaxation has settled once its forces are under 0.12 eV/Å and the next step promises under 0.03 eV, or once they are under 0.35 eV/Å and two steps have gained under 0.03 eV.", "check_against_measurements": {"summary": "This method failed its comparison with measurements on such contacts. Against 47 published barriers of cleanly laid contacts on III–V crystals, nearly all pure metals and two on an antimony-covered face, it was 0.30 eV off (root mean square), and 0.19 eV too low on average. The difference between two contacts on one crystal was 0.22 eV off, which is worse than the 0.17 eV of predicting none, though the difference between two semiconductors under one metal did beat that. These compounds, the ordered alloys and interface energies are unchecked. So these values are this method's, and aren't known to be a real contact's.", "properties": {}}, "notes": ["every interface is clean and at 0 K; the search lets the outer 3 to 4 Å of each crystal mix, which for a reactive metal can take up most or all of the contact, as that may be only 11 Å thick", "the search is short and can miss the lowest arrangement, and the barriers have no image lowering or band bending", "the k-mesh is shifted to leave out the zone's centre, so states at a band's very edge aren't sampled; a negative barrier means that the Fermi level lies in the band, and its size is rough", "VASP supplied the band edges' small steps from the k-mesh to the true extrema, and the spin–orbit shift"], "caution": "Some of these results are doubtful; see the notes after them.", "electron_barrier_eV": 0.43, "hole_barrier_eV": 0.91, "hse06_band_gap_eV": 1.34, "interface_energy_J_per_m2": 0.77, "interface_energy_with_no_reservoir_J_per_m2": 1.24, "values_are": "means over the cells", "cells_without_a_result": 0, "barrier_standard_error_eV": 0.07, "barrier_standard_error_is": "from the 0.14 eV by which such a contact's cells usually scatter", "chemical_potentials_against_the_elements_eV": {"In": -0.38, "P": -0.38, "Mo": -0.34, "Ir": -0.34}, "cells": [{"contact_face": "(101)", "contact_strains_percent": [0.9, -4.3], "area_angstrom2": 104.6, "formula": "In48Ir53Mo48P56", "electron_barrier_eV": 0.47, "hole_barrier_eV": 0.86, "interface_energy_J_per_m2": 0.96, "rough_electron_barriers_at_the_semiconductors_upper_and_lower_faces_from_the_field_in_its_middle_eV": [0.42, 0.53], "k_mesh": [4, 2, 1], "largest_force_eV_per_angstrom": 0.047, "relaxation_settled": true, "thickest_mixed_layer_angstrom": 0.9, "contact_atoms": 101, "contact_atoms_over_3.6_angstrom_from_the_semiconductors": 59, "structure_from_the_learned_potential": {"lattice_angstrom": [[8.349, 0.0, 0.0], [0.0, 12.523, 0.0], [2.473, 4.137, 39.026]], "species": ["Ir", "Ir", "Ir", "Ir", "Ir", "Ir", "Mo", "Mo", "Mo", "Mo", "Mo", "Mo", "Mo", "Mo", "Mo", "Mo", "Mo", "Mo", "Ir", "Ir", "Ir", "Ir", "Ir", "P", "P", "P", "P", "Ir", "Ir", "P", "P", "P", "In", "In", "In", "In", "In", "In", "P", "P", "P", "P", "P", "P", "In", "In", "In", "In", "In", "In", "P", "P", "P", "P", "P", "P", "In", "In", "In", "In", "In", "In", "P", "P", "P", "P", "P", "P", "In", "In", "In", "In", "In", "In", "P", "P", "P", "P", "P", "P", "In", "In", "In", "In", "In", "In", "P", "P", "P", "P", "P", "P", "In", "In", "In", "In", "In", "In", "P", "P", "P", "P", "P", "P", "In", "In", "In", "In", "In", "In", "P", "P", "P", "P", "P", "P", "In", "In", "In", "In", "In", "In", "P", "P", "P", "P", "Ir", "P", "Ir", "Ir", "Ir", "P", "P", "Ir", "Ir", "Ir", "Ir", "Ir", "Ir", "Mo", "Mo", "Mo", "Mo", "Mo", "Mo", "Mo", "Mo", "Mo", "Mo", "Mo", "Mo", "Ir", "Ir", "Ir", "Ir", "Ir", "Ir", "Ir", "Ir", "Ir", "Ir", "Ir", "Ir", "Mo", "Mo", "Mo", "Mo", "Mo", "Mo", "Mo", "Mo", "Mo", "Mo", "Mo", "Mo", "Ir", "Ir", "Ir", "Ir", "Ir", "Ir", "Ir", "Ir", "Ir", "Ir", "Ir", "Ir", "Mo", "Mo", "Mo", "Mo", "Mo", "Mo", "Mo", "Mo", "Mo", "Mo", "Mo", "Mo", "Ir", "Ir", "Ir", "Ir", "Ir", "Ir"], "cartesian_positions_angstrom": [[2.744, 9.917, -15.635], [5.576, 9.906, -15.626], [8.311, 3.653, -15.57], [8.358, 9.965, -15.6], [5.544, 3.694, -15.569], [2.761, 3.681, -15.543], [7.048, 7.992, -14.554], [4.182, 1.713, -14.53], [4.156, 7.998, -14.511], [1.332, 1.739, -14.516], [1.352, 8.01, -14.521], [6.9, 1.692, -14.48], [4.182, 11.528, -14.053], [6.914, 11.567, -13.906], [1.336, 5.31, -13.826], [6.983, 5.289, -13.832], [4.146, 5.424, -13.812], [1.419, 11.688, -13.803], [5.596, 9.473, -12.828], [2.81, 9.606, -12.788], [8.371, 9.685, -12.788], [5.519, 3.34, -12.767], [2.78, 3.272, -12.748], [5.738, 7.087, -12.677], [2.614, 7.15, -12.653], [8.166, 0.709, -12.63], [2.938, 0.858, -12.574], [8.315, 3.101, -12.527], [5.26, 0.651, -12.304], [8.341, 5.281, -11.751], [4.405, 11.022, -11.619], [4.13, 4.697, -11.512], [1.601, 10.373, -10.507], [6.861, 10.221, -10.495], [1.642, 2.308, -10.416], [6.496, 2.297, -10.418], [6.266, 6.2, -10.207], [2.082, 6.232, -10.195], [1.99, 0.046, -9.096], [6.369, 12.496, -9.117], [2.059, 8.398, -8.834], [6.319, 8.333, -8.803], [6.29, 4.14, -8.679], [2.045, 4.159, -8.682], [4.184, 12.508, -7.651], [4.166, 4.13, -7.28], [4.177, 8.395, -7.386], [0.005, 12.539, -7.465], [-0.003, 4.178, -7.22], [0.022, 8.347, -7.306], [4.176, 1.982, -5.94], [4.174, 6.283, -5.904], [4.175, 10.507, -5.966], [0.0, 2.034, -5.878], [0.002, 6.284, -5.834], [0.001, 10.478, -5.914], [6.262, 10.436, -4.428], [6.262, 2.087, -4.428], [6.262, 6.262, -4.428], [2.087, 10.436, -4.428], [2.087, 2.087, -4.428], [2.087, 6.262, -4.428], [6.262, 0.0, -2.952], [6.262, 4.174, -2.952], [6.262, 8.349, -2.952], [2.087, 0.0, -2.952], [2.087, 4.174, -2.952], [2.087, 8.349, -2.952], [0.0, 8.349, -1.476], [0.0, 12.524, -1.476], [0.0, 4.174, -1.476], [4.174, 8.349, -1.476], [4.174, 12.524, -1.476], [4.174, 4.174, -1.476], [0.0, 10.436, 0.0], [0.0, 2.087, 0.0], [0.0, 6.262, 0.0], [4.174, 10.436, 0.0], [4.174, 2.087, 0.0], [4.174, 6.262, 0.0], [2.087, 6.262, 1.476], [2.087, 10.436, 1.476], [2.087, 2.087, 1.476], [6.262, 6.262, 1.476], [6.262, 10.436, 1.476], [6.262, 2.087, 1.476], [2.087, 8.349, 2.952], [2.087, 0.0, 2.952], [2.087, 4.174, 2.952], [6.262, 8.349, 2.952], [6.262, 0.0, 2.952], [6.262, 4.174, 2.952], [4.174, 4.174, 4.428], [4.174, 8.349, 4.428], [4.174, 12.524, 4.428], [0.0, 4.174, 4.428], [0.0, 8.349, 4.428], [0.0, 0.0, 4.428], [4.171, 6.252, 5.945], [4.159, 10.42, 5.913], [4.195, 2.116, 5.917], [0.0, 6.254, 5.912], [-0.012, 10.42, 5.895], [0.012, 2.102, 5.869], [6.307, 2.191, 7.362], [6.28, 6.256, 7.425], [6.256, 10.319, 7.366], [2.075, 2.231, 7.342], [2.064, 6.21, 7.434], [2.061, 10.33, 7.378], [2.102, 0.048, 8.637], [6.313, 12.519, 8.68], [1.967, 8.293, 8.911], [6.434, 4.186, 8.953], [6.22, 8.328, 8.961], [2.009, 4.158, 9.03], [4.185, 12.516, 10.029], [0.042, 0.092, 10.098], [4.272, 4.386, 10.258], [4.061, 7.973, 10.385], [8.265, 8.104, 10.549], [8.372, 4.697, 10.754], [0.814, 10.545, 11.665], [4.056, 10.398, 11.664], [7.6, 2.042, 12.138], [5.416, 2.048, 12.147], [3.907, 6.041, 12.214], [2.368, 1.501, 12.616], [4.324, 0.136, 12.686], [0.35, 0.156, 12.759], [8.105, 6.652, 12.81], [5.851, 6.568, 13.046], [2.019, 6.619, 13.141], [2.438, 10.274, 13.374], [8.041, 3.91, 13.387], [2.471, 3.888, 13.412], [5.241, 3.98, 13.435], [7.994, 10.112, 13.53], [5.23, 10.14, 13.544], [6.658, 1.843, 14.471], [3.802, 8.12, 14.489], [6.622, 8.182, 14.644], [1.053, 8.221, 14.666], [3.85, 1.935, 14.646], [1.062, 1.92, 14.674], [3.823, 5.538, 15.009], [6.644, 11.789, 15.061], [6.69, 5.546, 15.111], [1.045, 5.552, 15.126], [1.026, 11.809, 15.18], [3.886, 11.82, 15.167], [2.466, 3.651, 16.246], [2.482, 9.874, 16.224], [8.005, 3.577, 16.234], [8.008, 9.893, 16.326], [5.256, 3.626, 16.199], [5.232, 9.867, 16.293], [2.463, 1.017, 16.774], [2.474, 7.257, 16.761], [8.002, 0.981, 16.771], [8.025, 7.279, 16.797], [5.258, 1.001, 16.752], [5.215, 7.251, 16.742], [1.075, 11.568, 17.946], [1.06, 5.31, 17.922], [6.619, 11.556, 17.933], [6.629, 5.316, 17.923], [3.852, 11.571, 17.949], [3.861, 5.29, 17.93], [1.061, 2.714, 18.425], [1.084, 8.974, 18.446], [6.63, 2.72, 18.429], [6.62, 8.971, 18.459], [3.862, 2.715, 18.422], [3.843, 8.974, 18.454], [2.461, 0.759, 19.58], [2.458, 7.015, 19.591], [8.024, 0.756, 19.587], [8.023, 7.024, 19.599], [5.242, 0.755, 19.584], [5.239, 7.02, 19.592], [2.459, 10.644, 20.113], [2.456, 4.393, 20.098], [8.023, 10.641, 20.116], [8.023, 4.389, 20.091], [5.238, 10.645, 20.123], [5.238, 4.394, 20.095], [1.067, 8.688, 21.266], [1.072, 2.428, 21.225], [6.629, 8.686, 21.283], [6.632, 2.429, 21.233], [3.851, 8.685, 21.274], [3.849, 2.433, 21.222], [1.088, 12.344, 21.757], [1.064, 6.103, 21.771], [6.632, 12.349, 21.772], [6.632, 6.09, 21.762], [3.845, 12.349, 21.76], [3.85, 6.105, 21.78], [2.469, 10.375, 22.952], [2.454, 4.147, 22.936], [8.039, 10.413, 22.947], [8.039, 4.123, 22.888], [5.231, 10.406, 22.949], [5.215, 4.137, 22.911]]}, "structure_relaxed_in_r2scan": {"lattice_angstrom": [[8.349, 0.0, 0.0], [0.0, 12.523, 0.0], [2.471, 4.14, 38.99]], "species": ["Ir", "Ir", "Ir", "Ir", "Ir", "Ir", "Mo", "Mo", "Mo", "Mo", "Mo", "Mo", "Mo", "Mo", "Mo", "Mo", "Mo", "Mo", "Ir", "Ir", "Ir", "Ir", "Ir", "P", "P", "P", "P", "Ir", "Ir", "P", "P", "P", "In", "In", "In", "In", "In", "In", "P", "P", "P", "P", "P", "P", "In", "In", "In", "In", "In", "In", "P", "P", "P", "P", "P", "P", "In", "In", "In", "In", "In", "In", "P", "P", "P", "P", "P", "P", "In", "In", "In", "In", "In", "In", "P", "P", "P", "P", "P", "P", "In", "In", "In", "In", "In", "In", "P", "P", "P", "P", "P", "P", "In", "In", "In", "In", "In", "In", "P", "P", "P", "P", "P", "P", "In", "In", "In", "In", "In", "In", "P", "P", "P", "P", "P", "P", "In", "In", "In", "In", "In", "In", "P", "P", "P", "P", "Ir", "P", "Ir", "Ir", "Ir", "P", "P", "Ir", "Ir", "Ir", "Ir", "Ir", "Ir", "Mo", "Mo", "Mo", "Mo", "Mo", "Mo", "Mo", "Mo", "Mo", "Mo", "Mo", "Mo", "Ir", "Ir", "Ir", "Ir", "Ir", "Ir", "Ir", "Ir", "Ir", "Ir", "Ir", "Ir", "Mo", "Mo", "Mo", "Mo", "Mo", "Mo", "Mo", "Mo", "Mo", "Mo", "Mo", "Mo", "Ir", "Ir", "Ir", "Ir", "Ir", "Ir", "Ir", "Ir", "Ir", "Ir", "Ir", "Ir", "Mo", "Mo", "Mo", "Mo", "Mo", "Mo", "Mo", "Mo", "Mo", "Mo", "Mo", "Mo", "Ir", "Ir", "Ir", "Ir", "Ir", "Ir"], "cartesian_positions_angstrom": [[2.749, 9.906, -15.646], [5.568, 9.893, -15.638], [8.318, 3.631, -15.583], [8.361, 9.944, -15.643], [5.554, 3.676, -15.609], [2.766, 3.655, -15.569], [7.048, 8.006, -14.583], [4.217, 1.709, -14.516], [4.135, 7.983, -14.541], [1.352, 1.746, -14.534], [1.346, 8.021, -14.507], [6.887, 1.69, -14.468], [4.177, 11.564, -14.079], [6.915, 11.576, -13.95], [1.347, 5.309, -13.858], [6.992, 5.288, -13.846], [4.155, 5.369, -13.815], [1.41, 11.676, -13.806], [5.578, 9.453, -12.898], [2.832, 9.615, -12.83], [8.362, 9.684, -12.805], [5.538, 3.318, -12.813], [2.8, 3.231, -12.791], [5.734, 7.054, -12.675], [2.625, 7.105, -12.65], [8.14, 0.693, -12.59], [2.944, 0.787, -12.59], [8.333, 3.079, -12.523], [5.331, 0.594, -12.325], [8.363, 5.27, -11.783], [4.429, 10.959, -11.619], [4.137, 4.65, -11.524], [1.647, 10.387, -10.526], [6.84, 10.23, -10.498], [1.681, 2.318, -10.439], [6.508, 2.345, -10.456], [6.296, 6.199, -10.213], [2.074, 6.224, -10.186], [1.981, 0.052, -9.087], [6.351, 12.513, -9.134], [2.058, 8.402, -8.852], [6.318, 8.336, -8.816], [6.285, 4.16, -8.685], [2.048, 4.164, -8.69], [4.181, 12.507, -7.653], [4.165, 4.138, -7.277], [4.175, 8.388, -7.393], [-0.015, 12.546, -7.472], [-0.003, 4.176, -7.223], [0.024, 8.346, -7.315], [4.175, 1.982, -5.942], [4.173, 6.29, -5.9], [4.175, 10.504, -5.968], [-0.003, 2.034, -5.876], [0.002, 6.286, -5.837], [-0.002, 10.479, -5.917], [6.262, 10.436, -4.428], [6.262, 2.087, -4.428], [6.262, 6.262, -4.428], [2.087, 10.436, -4.428], [2.087, 2.087, -4.428], [2.087, 6.262, -4.428], [6.262, 0.0, -2.952], [6.262, 4.174, -2.952], [6.262, 8.349, -2.952], [2.087, 0.0, -2.952], [2.087, 4.174, -2.952], [2.087, 8.349, -2.952], [0.0, 8.349, -1.476], [0.0, 12.524, -1.476], [0.0, 4.174, -1.476], [4.174, 8.349, -1.476], [4.174, 12.524, -1.476], [4.174, 4.174, -1.476], [0.0, 10.436, 0.0], [0.0, 2.087, 0.0], [0.0, 6.262, 0.0], [4.174, 10.436, 0.0], [4.174, 2.087, 0.0], [4.174, 6.262, 0.0], [2.087, 6.262, 1.476], [2.087, 10.436, 1.476], [2.087, 2.087, 1.476], [6.262, 6.262, 1.476], [6.262, 10.436, 1.476], [6.262, 2.087, 1.476], [2.087, 8.349, 2.952], [2.087, 0.0, 2.952], [2.087, 4.174, 2.952], [6.262, 8.349, 2.952], [6.262, 0.0, 2.952], [6.262, 4.174, 2.952], [4.174, 4.174, 4.428], [4.174, 8.349, 4.428], [4.174, 12.524, 4.428], [0.0, 4.174, 4.428], [0.0, 8.349, 4.428], [0.0, 0.0, 4.428], [4.173, 6.253, 5.949], [4.162, 10.421, 5.909], [4.198, 2.12, 5.92], [-0.006, 6.256, 5.917], [-0.009, 10.422, 5.896], [-0.003, 2.102, 5.87], [6.304, 2.215, 7.382], [6.278, 6.261, 7.445], [6.257, 10.334, 7.366], [2.068, 2.227, 7.329], [2.064, 6.215, 7.436], [2.067, 10.323, 7.377], [2.101, 0.046, 8.634], [6.308, 12.535, 8.696], [1.992, 8.297, 8.925], [6.414, 4.2, 8.996], [6.222, 8.346, 8.966], [1.968, 4.152, 9.017], [4.181, 12.511, 10.029], [0.047, 0.07, 10.088], [4.208, 4.35, 10.266], [4.082, 7.935, 10.392], [8.278, 8.1, 10.533], [8.37, 4.673, 10.805], [0.798, 10.549, 11.646], [4.106, 10.427, 11.641], [7.628, 2.0, 12.136], [5.452, 2.055, 12.175], [3.918, 6.014, 12.228], [2.387, 1.556, 12.659], [4.289, 0.185, 12.68], [0.449, 0.153, 12.75], [8.12, 6.675, 12.82], [5.887, 6.502, 12.996], [2.041, 6.676, 13.087], [2.451, 10.367, 13.338], [8.04, 3.882, 13.435], [2.457, 3.922, 13.391], [5.27, 4.0, 13.437], [7.991, 10.082, 13.53], [5.228, 10.131, 13.566], [6.643, 1.799, 14.503], [3.798, 8.117, 14.508], [6.599, 8.166, 14.619], [1.086, 8.203, 14.684], [3.833, 1.92, 14.672], [1.07, 1.902, 14.701], [3.806, 5.522, 15.026], [6.656, 11.753, 15.035], [6.72, 5.52, 15.129], [1.038, 5.543, 15.117], [1.02, 11.776, 15.175], [3.907, 11.791, 15.157], [2.464, 3.637, 16.264], [2.476, 9.87, 16.227], [8.022, 3.58, 16.249], [8.012, 9.869, 16.331], [5.25, 3.626, 16.215], [5.24, 9.868, 16.312], [2.462, 1.002, 16.757], [2.478, 7.252, 16.747], [8.009, 0.962, 16.738], [8.028, 7.252, 16.745], [5.254, 0.988, 16.72], [5.222, 7.24, 16.709], [1.07, 11.554, 17.963], [1.054, 5.303, 17.93], [6.623, 11.541, 17.945], [6.641, 5.299, 17.912], [3.851, 11.557, 17.953], [3.855, 5.285, 17.937], [1.075, 2.704, 18.404], [1.082, 8.962, 18.427], [6.622, 2.706, 18.407], [6.632, 8.958, 18.427], [3.857, 2.705, 18.405], [3.845, 8.96, 18.423], [2.462, 0.76, 19.575], [2.456, 7.017, 19.584], [8.024, 0.764, 19.567], [8.023, 7.011, 19.582], [5.241, 0.754, 19.568], [5.238, 7.022, 19.563], [2.464, 10.629, 20.089], [2.457, 4.387, 20.075], [8.022, 10.637, 20.076], [8.022, 4.372, 20.064], [5.239, 10.633, 20.089], [5.242, 4.385, 20.06], [1.064, 8.691, 21.239], [1.066, 2.424, 21.201], [6.633, 8.681, 21.27], [6.623, 2.419, 21.212], [3.85, 8.682, 21.24], [3.853, 2.431, 21.201], [1.085, 12.317, 21.725], [1.056, 6.095, 21.727], [6.626, 12.331, 21.717], [6.627, 6.1, 21.697], [3.847, 12.326, 21.732], [3.858, 6.092, 21.731], [2.474, 10.362, 22.942], [2.456, 4.139, 22.921], [8.034, 10.409, 22.95], [8.037, 4.122, 22.884], [5.231, 10.394, 22.938], [5.217, 4.135, 22.893]]}}, {"contact_face": "(010)", "contact_strains_percent": [5.3, -3.1], "area_angstrom2": 87.1, "formula": "In40Ir38Mo32P47", "electron_barrier_eV": 0.51, "hole_barrier_eV": 0.83, "interface_energy_J_per_m2": 0.73, "k_mesh": [4, 4, 1], "largest_force_eV_per_angstrom": 0.163, "relaxation_settled": true, "thickest_mixed_layer_angstrom": 1.4, "contact_atoms": 70, "contact_atoms_over_3.6_angstrom_from_the_semiconductors": 34, "structure_from_the_learned_potential": {"lattice_angstrom": [[4.174, 8.349, 0.0], [-8.349, 4.174, 0.0], [-4.76, -1.996, 36.586]], "species": ["Ir", "Ir", "Ir", "Ir", "Ir", "Ir", "Ir", "Ir", "Mo", "Mo", "Mo", "Mo", "Mo", "Mo", "Mo", "Mo", "P", "P", "Ir", "Ir", "Ir", "Ir", "Ir", "Ir", "P", "P", "P", "P", "In", "In", "In", "In", "In", "P", "P", "P", "P", "P", "In", "In", "In", "In", "In", "P", "P", "P", "P", "P", "In", "In", "In", "In", "In", "P", "P", "P", "P", "P", "In", "In", "In", "In", "In", "P", "P", "P", "P", "P", "In", "In", "In", "In", "In", "P", "P", "P", "P", "P", "In", "In", "In", "In", "In", "P", "P", "P", "P", "P", "In", "In", "In", "In", "In", "P", "P", "P", "P", "P", "In", "In", "In", "In", "In", "P", "Ir", "P", "P", "P", "P", "Ir", "Ir", "Ir", "Ir", "Ir", "Ir", "Ir", "P", "Mo", "Mo", "Mo", "Mo", "Mo", "Mo", "Mo", "Mo", "Ir", "Ir", "Ir", "Ir", "Ir", "Ir", "Ir", "Ir", "Mo", "Mo", "Mo", "Mo", "Mo", "Mo", "Mo", "Mo", "Ir", "Ir", "Ir", "Ir", "Ir", "Ir", "Ir", "Ir", "Mo", "Mo", "Mo", "Mo", "Mo", "Mo", "Mo", "Mo"], "cartesian_positions_angstrom": [[-4.472, 4.472, -15.539], [-6.222, 7.954, -15.541], [-2.407, 8.721, -15.532], [-2.013, 5.829, -15.518], [-4.148, 12.129, -15.484], [1.723, 6.598, -15.461], [0.063, 10.045, -15.42], [-0.304, 2.385, -15.429], [-4.027, 7.051, -14.27], [-2.077, 11.083, -14.169], [-4.572, 9.618, -14.189], [0.029, 4.815, -14.18], [-2.314, 3.408, -14.125], [-6.414, 5.602, -14.111], [-0.417, 7.624, -14.084], [2.042, 8.9, -13.988], [-8.21, 4.303, -13.125], [-4.361, 4.398, -13.104], [-2.422, 8.828, -12.759], [-2.312, 5.823, -12.738], [-6.053, 7.801, -12.742], [1.673, 6.342, -12.663], [0.02, 10.365, -12.643], [-0.207, 2.442, -12.615], [-4.204, 10.71, -12.038], [0.559, 8.233, -11.993], [-0.196, 4.764, -11.888], [-3.974, 7.43, -11.827], [-2.093, 2.162, -10.706], [-6.752, 6.32, -10.533], [-1.69, 10.391, -10.502], [-2.148, 6.189, -10.098], [2.088, 6.21, -10.033], [-6.267, 4.192, -9.072], [2.112, 8.477, -8.896], [-2.005, 8.386, -8.819], [-2.14, 4.027, -8.807], [-6.288, 8.224, -8.752], [0.07, 8.378, -7.35], [-4.262, 4.187, -7.429], [-4.132, 8.342, -7.361], [0.042, -0.0, -7.466], [-0.048, 4.149, -7.318], [-4.187, 2.123, -5.902], [-4.174, 6.243, -5.908], [-4.166, 10.459, -5.93], [0.008, 2.038, -5.899], [0.002, 6.271, -5.899], [2.087, 6.262, -4.428], [-2.087, 2.087, -4.428], [-2.087, 6.262, -4.428], [-2.087, 10.436, -4.428], [-6.262, 6.262, -4.428], [2.087, 8.349, -2.952], [-2.087, 4.174, -2.952], [-2.087, 8.349, -2.952], [-6.262, 4.174, -2.952], [2.087, 4.174, -2.952], [-4.174, 8.349, -1.476], [0.0, 0.0, -1.476], [0.0, 4.174, -1.476], [0.0, 8.349, -1.476], [-4.174, 4.174, -1.476], [-4.174, 10.436, 0.0], [0.0, 2.087, 0.0], [0.0, 6.262, 0.0], [-4.174, 2.087, 0.0], [-4.174, 6.262, 0.0], [-2.087, 6.262, 1.476], [-2.087, 10.436, 1.476], [-6.262, 6.262, 1.476], [2.087, 6.262, 1.476], [-2.087, 2.087, 1.476], [-2.087, 8.349, 2.952], [-6.262, 4.174, 2.952], [2.087, 4.174, 2.952], [2.087, 8.349, 2.952], [-2.087, 4.174, 2.952], [0.0, 4.174, 4.428], [0.0, 8.349, 4.428], [-4.174, 4.174, 4.428], [-4.174, 8.349, 4.428], [0.0, 0.0, 4.428], [-0.036, 6.271, 5.916], [-4.062, 2.073, 5.883], [-4.168, 6.256, 5.926], [-4.28, 10.449, 5.91], [0.028, 2.083, 5.905], [-6.256, 6.312, 7.411], [1.979, 6.285, 7.484], [-1.996, 2.08, 7.45], [-2.097, 6.208, 7.432], [-2.068, 10.426, 7.148], [-6.106, 4.1, 8.667], [-2.307, 8.422, 8.717], [1.954, 4.188, 8.932], [-1.903, 4.134, 8.968], [2.122, 8.397, 9.041], [-0.287, 8.732, 10.117], [-3.835, 11.685, 10.163], [-4.065, 3.965, 10.274], [-4.35, 8.816, 10.382], [0.063, 4.076, 10.741], [-0.143, 1.244, 11.619], [1.868, 8.824, 11.77], [1.297, 6.537, 11.839], [-5.176, 5.712, 11.959], [-2.524, 6.965, 11.966], [-1.36, 10.666, 11.93], [-4.99, 10.787, 12.737], [-0.954, 8.591, 12.782], [-6.837, 4.012, 12.774], [-3.011, 4.667, 12.834], [-4.691, 7.878, 12.848], [-0.561, 5.828, 12.847], [1.128, 2.585, 12.885], [-2.579, 2.316, 13.161], [-0.619, 0.693, 14.124], [-4.742, 2.77, 14.149], [-3.002, 9.774, 14.166], [1.168, 7.614, 14.177], [1.66, 4.94, 14.225], [-0.832, 3.656, 14.292], [-5.107, 5.565, 14.322], [-2.594, 7.032, 14.34], [-6.819, 3.869, 15.534], [-0.892, 8.758, 15.569], [3.277, 6.681, 15.548], [-3.026, 4.583, 15.609], [1.169, 2.498, 15.594], [-4.676, 8.021, 15.612], [-2.619, 1.791, 15.582], [-0.514, 5.956, 15.621], [-5.103, 5.623, 17.032], [-0.915, 3.55, 16.956], [-2.994, 9.798, 16.917], [1.198, 7.723, 16.938], [-0.518, 0.74, 16.908], [-4.706, 2.811, 16.967], [1.59, 4.928, 16.928], [-2.595, 7.013, 17.05], [1.155, 2.517, 18.334], [-3.016, 4.591, 18.356], [3.269, 6.668, 18.319], [-0.913, 8.75, 18.342], [-6.779, 3.859, 18.317], [-2.603, 1.771, 18.311], [-4.695, 8.037, 18.37], [-0.504, 5.95, 18.36], [-5.093, 5.64, 19.717], [-0.934, 3.561, 19.7], [-2.979, 9.773, 19.737], [1.192, 7.711, 19.74], [-0.514, 0.737, 19.629], [-4.706, 2.804, 19.631], [1.584, 4.957, 19.756], [-2.608, 7.0, 19.77]]}, "structure_relaxed_in_r2scan": {"lattice_angstrom": [[4.174, 8.349, 0.0], [-8.349, 4.174, 0.0], [-4.811, -1.956, 36.533]], "species": ["Ir", "Ir", "Ir", "Ir", "Ir", "Ir", "Ir", "Ir", "Mo", "Mo", "Mo", "Mo", "Mo", "Mo", "Mo", "Mo", "P", "P", "Ir", "Ir", "Ir", "Ir", "Ir", "Ir", "P", "P", "P", "P", "In", "In", "In", "In", "In", "P", "P", "P", "P", "P", "In", "In", "In", "In", "In", "P", "P", "P", "P", "P", "In", "In", "In", "In", "In", "P", "P", "P", "P", "P", "In", "In", "In", "In", "In", "P", "P", "P", "P", "P", "In", "In", "In", "In", "In", "P", "P", "P", "P", "P", "In", "In", "In", "In", "In", "P", "P", "P", "P", "P", "In", "In", "In", "In", "In", "P", "P", "P", "P", "P", "In", "In", "In", "In", "In", "P", "Ir", "P", "P", "P", "P", "Ir", "Ir", "Ir", "Ir", "Ir", "Ir", "Ir", "P", "Mo", "Mo", "Mo", "Mo", "Mo", "Mo", "Mo", "Mo", "Ir", "Ir", "Ir", "Ir", "Ir", "Ir", "Ir", "Ir", "Mo", "Mo", "Mo", "Mo", "Mo", "Mo", "Mo", "Mo", "Ir", "Ir", "Ir", "Ir", "Ir", "Ir", "Ir", "Ir", "Mo", "Mo", "Mo", "Mo", "Mo", "Mo", "Mo", "Mo"], "cartesian_positions_angstrom": [[-4.461, 4.42, -15.51], [-6.18, 7.923, -15.488], [-2.385, 8.701, -15.494], [-1.995, 5.79, -15.506], [-4.087, 12.132, -15.408], [1.79, 6.569, -15.429], [0.112, 10.029, -15.414], [-0.294, 2.348, -15.406], [-4.024, 6.964, -14.255], [-2.025, 11.012, -14.158], [-4.494, 9.596, -14.084], [0.058, 4.818, -14.18], [-2.335, 3.382, -14.145], [-6.4, 5.591, -14.095], [-0.354, 7.576, -14.161], [2.091, 8.87, -14.02], [-8.18, 4.308, -13.051], [-4.341, 4.386, -13.079], [-2.246, 8.693, -12.782], [-2.296, 5.738, -12.763], [-6.036, 7.837, -12.725], [1.627, 6.418, -12.648], [0.051, 10.315, -12.63], [-0.197, 2.434, -12.616], [-4.343, 10.795, -11.964], [0.166, 8.126, -11.85], [-0.136, 4.735, -11.843], [-3.947, 7.468, -11.848], [-2.121, 2.158, -10.702], [-6.74, 6.351, -10.518], [-1.772, 10.43, -10.534], [-2.042, 6.195, -10.122], [2.049, 6.257, -10.006], [-6.267, 4.221, -9.072], [2.101, 8.512, -8.882], [-2.048, 8.41, -8.845], [-2.133, 4.034, -8.817], [-6.297, 8.252, -8.758], [0.035, 8.396, -7.36], [-4.247, 4.198, -7.434], [-4.143, 8.349, -7.357], [0.035, 0.008, -7.461], [-0.053, 4.158, -7.314], [-4.192, 2.134, -5.899], [-4.175, 6.252, -5.907], [-4.171, 10.466, -5.926], [0.009, 2.048, -5.893], [-0.003, 6.284, -5.901], [2.087, 6.262, -4.428], [-2.087, 2.087, -4.428], [-2.087, 6.262, -4.428], [-2.087, 10.436, -4.428], [-6.262, 6.262, -4.428], [2.087, 8.349, -2.952], [-2.087, 4.174, -2.952], [-2.087, 8.349, -2.952], [-6.262, 4.174, -2.952], [2.087, 4.174, -2.952], [-4.174, 8.349, -1.476], [0.0, 0.0, -1.476], [0.0, 4.174, -1.476], [0.0, 8.349, -1.476], [-4.174, 4.174, -1.476], [-4.174, 10.436, 0.0], [0.0, 2.087, 0.0], [0.0, 6.262, 0.0], [-4.174, 2.087, 0.0], [-4.174, 6.262, 0.0], [-2.087, 6.262, 1.476], [-2.087, 10.436, 1.476], [-6.262, 6.262, 1.476], [2.087, 6.262, 1.476], [-2.087, 2.087, 1.476], [-2.087, 8.349, 2.952], [-6.262, 4.174, 2.952], [2.087, 4.174, 2.952], [2.087, 8.349, 2.952], [-2.087, 4.174, 2.952], [0.0, 4.174, 4.428], [0.0, 8.349, 4.428], [-4.174, 4.174, 4.428], [-4.174, 8.349, 4.428], [0.0, 0.0, 4.428], [-0.037, 6.273, 5.913], [-4.045, 2.074, 5.887], [-4.168, 6.254, 5.923], [-4.268, 10.45, 5.908], [0.037, 2.083, 5.892], [-6.258, 6.283, 7.405], [1.983, 6.273, 7.468], [-1.968, 2.076, 7.456], [-2.097, 6.2, 7.432], [-2.052, 10.434, 7.158], [-6.072, 4.091, 8.695], [-2.294, 8.424, 8.723], [1.958, 4.173, 8.91], [-1.875, 4.134, 8.976], [2.156, 8.379, 9.024], [-0.278, 8.685, 10.149], [-3.86, 11.712, 10.154], [-4.019, 3.929, 10.317], [-4.355, 8.772, 10.378], [0.092, 4.086, 10.765], [-0.141, 1.222, 11.685], [1.867, 8.824, 11.804], [1.282, 6.532, 11.849], [-5.177, 5.754, 11.939], [-2.489, 6.97, 11.926], [-1.35, 10.683, 11.941], [-5.007, 10.763, 12.735], [-0.975, 8.617, 12.824], [-6.848, 3.966, 12.799], [-3.027, 4.681, 12.88], [-4.662, 7.906, 12.871], [-0.571, 5.873, 12.878], [1.158, 2.575, 12.887], [-2.561, 2.308, 13.176], [-0.628, 0.691, 14.153], [-4.722, 2.824, 14.195], [-3.022, 9.787, 14.212], [1.13, 7.623, 14.222], [1.601, 4.881, 14.235], [-0.857, 3.685, 14.29], [-5.142, 5.558, 14.297], [-2.6, 7.054, 14.337], [-6.836, 3.835, 15.543], [-0.91, 8.768, 15.592], [3.236, 6.694, 15.542], [-3.051, 4.572, 15.609], [1.134, 2.493, 15.591], [-4.669, 8.063, 15.61], [-2.624, 1.794, 15.585], [-0.516, 5.973, 15.636], [-5.126, 5.639, 17.008], [-0.931, 3.565, 16.968], [-3.024, 9.786, 16.903], [1.171, 7.74, 16.942], [-0.54, 0.737, 16.914], [-4.707, 2.817, 16.953], [1.564, 4.909, 16.915], [-2.606, 7.005, 17.03], [1.123, 2.508, 18.32], [-3.035, 4.596, 18.351], [3.258, 6.69, 18.299], [-0.933, 8.755, 18.343], [-6.774, 3.883, 18.298], [-2.618, 1.787, 18.316], [-4.712, 8.024, 18.352], [-0.533, 5.953, 18.367], [-5.12, 5.64, 19.662], [-0.947, 3.578, 19.714], [-3.005, 9.79, 19.717], [1.165, 7.728, 19.73], [-0.533, 0.716, 19.619], [-4.718, 2.8, 19.628], [1.553, 4.941, 19.739], [-2.627, 6.99, 19.771]]}}, {"contact_face": "(001)", "contact_strains_percent": [0.9, -5.8], "area_angstrom2": 69.7, "formula": "In34Ir36Mo24P36", "electron_barrier_eV": 0.29, "hole_barrier_eV": 1.04, "interface_energy_J_per_m2": 0.65, "k_mesh": [4, 4, 1], "largest_force_eV_per_angstrom": 0.22, "relaxation_settled": true, "thickest_mixed_layer_angstrom": 0.7, "contact_atoms": 60, "contact_atoms_over_3.6_angstrom_from_the_semiconductors": 31, "structure_from_the_learned_potential": {"lattice_angstrom": [[8.349, 0.0, 0.0], [0.0, 8.349, 0.0], [3.022, 0.171, 37.927]], "species": ["Mo", "Mo", "Mo", "Mo", "Mo", "Mo", "Ir", "Ir", "Ir", "Ir", "Ir", "Ir", "Ir", "Ir", "Ir", "In", "Ir", "P", "P", "P", "P", "Ir", "In", "In", "In", "In", "P", "P", "P", "P", "In", "In", "In", "In", "P", "P", "P", "P", "In", "In", "In", "In", "P", "P", "P", "P", "In", "In", "In", "In", "P", "P", "P", "P", "In", "In", "In", "In", "P", "P", "P", "P", "In", "In", "In", "In", "P", "P", "P", "P", "In", "In", "In", "In", "P", "P", "P", "P", "In", "In", "In", "In", "Ir", "In", "P", "P", "Ir", "P", "P", "Ir", "Ir", "Ir", "Ir", "Ir", "Ir", "Ir", "Ir", "Ir", "Ir", "Ir", "Mo", "Mo", "Mo", "Mo", "Mo", "Mo", "Mo", "Mo", "Mo", "Mo", "Mo", "Mo", "Ir", "Ir", "Ir", "Ir", "Ir", "Ir", "Ir", "Ir", "Ir", "Ir", "Ir", "Ir", "Mo", "Mo", "Mo", "Mo", "Mo", "Mo"], "cartesian_positions_angstrom": [[2.483, 2.077, -15.729], [5.278, 2.079, -15.66], [8.036, 2.079, -15.6], [8.053, 6.257, -15.434], [5.27, 6.257, -15.431], [2.49, 6.256, -15.425], [1.108, 4.051, -14.66], [1.108, 0.11, -14.666], [3.868, 4.066, -14.651], [3.87, 0.096, -14.654], [6.645, 0.058, -14.579], [6.643, 4.107, -14.572], [1.151, 6.256, -12.973], [5.343, 2.08, -12.891], [3.818, 6.255, -12.882], [2.661, 2.071, -12.889], [6.673, 6.26, -12.79], [8.24, 4.391, -12.676], [8.24, 8.121, -12.676], [5.098, 4.392, -12.655], [5.099, 8.116, -12.656], [0.004, 2.081, -12.366], [2.326, 6.263, -10.566], [6.468, 2.079, -10.434], [6.391, 6.256, -10.204], [1.556, 2.089, -10.18], [2.08, 4.236, -8.915], [2.076, 8.289, -8.916], [6.265, 4.116, -8.844], [6.262, 0.046, -8.841], [4.146, 4.156, -7.397], [4.141, 8.366, -7.396], [0.016, 4.197, -7.369], [0.014, 8.325, -7.367], [4.171, 6.26, -5.931], [4.171, 2.086, -5.909], [0.001, 6.26, -5.889], [0.012, 2.086, -5.92], [6.262, 2.087, -4.428], [6.262, 6.262, -4.428], [2.087, 2.087, -4.428], [2.087, 6.262, -4.428], [6.262, 4.174, -2.952], [6.262, 0.0, -2.952], [2.087, 4.174, -2.952], [2.087, 0.0, -2.952], [0.0, 8.349, -1.476], [0.0, 4.174, -1.476], [4.174, 8.349, -1.476], [4.174, 4.174, -1.476], [0.0, 2.087, 0.0], [0.0, 6.262, 0.0], [4.174, 2.087, 0.0], [4.174, 6.262, 0.0], [2.087, 6.262, 1.476], [2.087, 2.087, 1.476], [6.262, 6.262, 1.476], [6.262, 2.087, 1.476], [2.087, 0.0, 2.952], [2.087, 4.174, 2.952], [6.262, 0.0, 2.952], [6.262, 4.174, 2.952], [4.174, 4.174, 4.428], [4.174, 8.349, 4.428], [0.0, 4.174, 4.428], [0.0, 0.0, 4.428], [4.175, 6.279, 5.927], [4.175, 2.069, 5.923], [-0.003, 6.269, 5.897], [-0.004, 2.076, 5.899], [6.271, 2.018, 7.386], [6.28, 6.316, 7.385], [2.071, 2.018, 7.377], [2.065, 6.309, 7.379], [6.273, 4.151, 8.781], [2.053, 4.145, 8.781], [2.03, 0.004, 8.957], [6.32, 0.006, 8.981], [4.163, 4.547, 10.139], [8.336, 4.36, 10.24], [4.163, 8.078, 10.374], [0.008, 0.121, 10.637], [4.136, 6.125, 12.137], [8.28, 2.484, 12.476], [1.869, 6.364, 12.549], [6.409, 6.357, 12.548], [8.313, 5.081, 12.768], [5.578, 1.989, 12.962], [2.662, 1.99, 12.965], [4.117, 0.264, 13.162], [1.31, 0.159, 13.203], [6.914, 0.155, 13.24], [2.721, 4.23, 13.372], [5.546, 4.228, 13.373], [1.347, 6.333, 14.908], [6.893, 6.324, 14.917], [4.119, 6.359, 14.929], [1.346, 2.332, 14.991], [6.891, 2.334, 15.006], [4.12, 2.312, 15.022], [8.297, 0.144, 15.712], [2.726, 0.132, 15.739], [5.521, 0.133, 15.746], [8.3, 4.354, 15.877], [2.738, 4.359, 15.965], [5.498, 4.356, 15.97], [5.51, 6.464, 17.448], [5.505, 2.21, 17.446], [2.715, 6.464, 17.449], [2.721, 2.211, 17.44], [8.295, 6.454, 17.435], [8.295, 2.218, 17.423], [6.912, 4.34, 18.256], [6.907, 0.165, 18.236], [4.11, 4.342, 18.292], [4.112, 0.165, 18.252], [1.323, 4.337, 18.265], [1.328, 0.169, 18.25], [6.916, 6.427, 19.956], [6.907, 2.254, 19.928], [4.106, 6.428, 19.976], [4.103, 2.253, 19.952], [1.339, 6.426, 19.979], [1.34, 2.256, 19.968], [5.523, 4.395, 20.749], [5.518, 0.113, 20.733], [2.728, 4.368, 20.809], [2.727, 0.14, 20.798], [8.298, 4.375, 20.793], [8.298, 0.133, 20.778]]}, "structure_relaxed_in_r2scan": {"lattice_angstrom": [[8.349, 0.0, 0.0], [0.0, 8.349, 0.0], [2.974, 0.185, 37.902]], "species": ["Mo", "Mo", "Mo", "Mo", "Mo", "Mo", "Ir", "Ir", "Ir", "Ir", "Ir", "Ir", "Ir", "Ir", "Ir", "In", "Ir", "P", "P", "P", "P", "Ir", "In", "In", "In", "In", "P", "P", "P", "P", "In", "In", "In", "In", "P", "P", "P", "P", "In", "In", "In", "In", "P", "P", "P", "P", "In", "In", "In", "In", "P", "P", "P", "P", "In", "In", "In", "In", "P", "P", "P", "P", "In", "In", "In", "In", "P", "P", "P", "P", "In", "In", "In", "In", "P", "P", "P", "P", "In", "In", "In", "In", "Ir", "In", "P", "P", "Ir", "P", "P", "Ir", "Ir", "Ir", "Ir", "Ir", "Ir", "Ir", "Ir", "Ir", "Ir", "Ir", "Mo", "Mo", "Mo", "Mo", "Mo", "Mo", "Mo", "Mo", "Mo", "Mo", "Mo", "Mo", "Ir", "Ir", "Ir", "Ir", "Ir", "Ir", "Ir", "Ir", "Ir", "Ir", "Ir", "Ir", "Mo", "Mo", "Mo", "Mo", "Mo", "Mo"], "cartesian_positions_angstrom": [[2.546, 2.08, -15.724], [5.37, 2.08, -15.648], [8.081, 2.078, -15.604], [8.116, 6.255, -15.446], [5.329, 6.256, -15.429], [2.544, 6.254, -15.448], [1.165, 4.07, -14.727], [1.169, 0.088, -14.733], [3.932, 4.085, -14.714], [3.932, 0.077, -14.722], [6.721, 0.047, -14.613], [6.72, 4.116, -14.602], [1.178, 6.26, -12.977], [5.275, 2.082, -12.88], [3.904, 6.258, -12.849], [2.638, 2.082, -12.848], [6.731, 6.261, -12.792], [8.316, 4.38, -12.704], [8.318, 8.141, -12.709], [5.151, 4.401, -12.722], [5.151, 8.115, -12.727], [-0.007, 2.084, -12.336], [2.365, 6.269, -10.597], [6.435, 2.083, -10.454], [6.308, 6.259, -10.198], [1.497, 2.088, -10.135], [2.063, 4.253, -8.915], [2.065, 8.274, -8.912], [6.234, 4.112, -8.845], [6.234, 0.056, -8.844], [4.12, 4.154, -7.394], [4.122, 8.368, -7.391], [-0.002, 4.2, -7.384], [-0.001, 8.321, -7.383], [4.169, 6.261, -5.924], [4.165, 2.087, -5.9], [-0.007, 6.261, -5.89], [0.005, 2.087, -5.924], [6.262, 2.087, -4.428], [6.262, 6.262, -4.428], [2.087, 2.087, -4.428], [2.087, 6.262, -4.428], [6.262, 4.174, -2.952], [6.262, 0.0, -2.952], [2.087, 4.174, -2.952], [2.087, 0.0, -2.952], [0.0, 8.349, -1.476], [0.0, 4.174, -1.476], [4.174, 8.349, -1.476], [4.174, 4.174, -1.476], [0.0, 2.087, 0.0], [0.0, 6.262, 0.0], [4.174, 2.087, 0.0], [4.174, 6.262, 0.0], [2.087, 6.262, 1.476], [2.087, 2.087, 1.476], [6.262, 6.262, 1.476], [6.262, 2.087, 1.476], [2.087, 0.0, 2.952], [2.087, 4.174, 2.952], [6.262, 0.0, 2.952], [6.262, 4.174, 2.952], [4.174, 4.174, 4.428], [4.174, 8.349, 4.428], [0.0, 4.174, 4.428], [0.0, 0.0, 4.428], [4.168, 6.275, 5.916], [4.17, 2.07, 5.925], [-0.006, 6.268, 5.909], [-0.006, 2.075, 5.896], [6.274, 2.011, 7.396], [6.263, 6.302, 7.398], [2.063, 2.015, 7.392], [2.072, 6.303, 7.4], [6.261, 4.145, 8.794], [2.07, 4.145, 8.796], [2.005, -0.002, 8.976], [6.315, -0.009, 8.981], [4.166, 4.488, 10.212], [8.339, 4.348, 10.25], [4.154, 8.057, 10.375], [-0.017, 0.018, 10.706], [4.14, 6.134, 12.181], [8.304, 2.476, 12.479], [1.842, 6.412, 12.522], [6.434, 6.412, 12.526], [8.312, 5.088, 12.796], [5.599, 2.008, 12.901], [2.669, 2.011, 12.904], [4.134, 0.299, 13.193], [1.352, 0.184, 13.21], [6.917, 0.185, 13.213], [2.71, 4.244, 13.345], [5.562, 4.24, 13.344], [1.367, 6.355, 14.918], [6.898, 6.353, 14.924], [4.13, 6.389, 14.953], [1.365, 2.33, 14.993], [6.897, 2.324, 15.0], [4.132, 2.332, 15.022], [8.308, 0.149, 15.683], [2.735, 0.151, 15.724], [5.523, 0.149, 15.726], [8.306, 4.358, 15.829], [2.742, 4.366, 15.934], [5.518, 4.366, 15.934], [5.516, 6.457, 17.434], [5.521, 2.257, 17.437], [2.744, 6.46, 17.433], [2.742, 2.255, 17.427], [8.308, 6.452, 17.429], [8.304, 2.254, 17.411], [6.924, 4.362, 18.228], [6.92, 0.173, 18.2], [4.126, 4.355, 18.267], [4.127, 0.179, 18.224], [1.339, 4.357, 18.234], [1.345, 0.175, 18.21], [6.929, 6.444, 19.953], [6.932, 2.267, 19.907], [4.122, 6.448, 19.98], [4.116, 2.264, 19.925], [1.351, 6.443, 19.954], [1.347, 2.27, 19.921], [5.529, 4.382, 20.694], [5.53, 0.156, 20.666], [2.74, 4.364, 20.759], [2.735, 0.175, 20.737], [8.301, 4.376, 20.753], [8.303, 0.165, 20.733]]}}, {"contact_face": "(001)", "contact_strains_percent": [7.0, -0.1], "area_angstrom2": 52.3, "formula": "In24Ir21Mo16P29", "electron_barrier_eV": 0.43, "hole_barrier_eV": 0.9, "interface_energy_J_per_m2": 0.72, "k_mesh": [6, 4, 1], "largest_force_eV_per_angstrom": 0.077, "relaxation_settled": true, "thickest_mixed_layer_angstrom": 0.4, "contact_atoms": 37, "contact_atoms_over_3.6_angstrom_from_the_semiconductors": 17, "structure_from_the_learned_potential": {"lattice_angstrom": [[4.174, 4.174, 0.0], [-8.349, 4.174, 0.0], [-3.749, -0.728, 36.156]], "species": ["Mo", "Mo", "Mo", "Mo", "Ir", "Ir", "Ir", "Ir", "P", "P", "Ir", "Ir", "Ir", "P", "P", "In", "In", "In", "P", "P", "P", "In", "In", "In", "P", "P", "P", "In", "In", "In", "P", "P", "P", "In", "In", "In", "P", "P", "P", "In", "In", "In", "P", "P", "P", "In", "In", "In", "P", "P", "P", "In", "In", "In", "P", "P", "P", "In", "In", "In", "P", "P", "Ir", "Ir", "P", "P", "Ir", "Ir", "Ir", "Ir", "Mo", "Mo", "Mo", "Mo", "Mo", "Mo", "Mo", "Mo", "Ir", "Ir", "Ir", "Ir", "Ir", "Ir", "Ir", "Ir", "Mo", "Mo", "Mo", "Mo"], "cartesian_positions_angstrom": [[-0.763, 1.294, -15.175], [-4.026, 4.342, -15.1], [1.148, 3.264, -15.075], [-1.882, 6.52, -15.038], [-1.388, 3.872, -14.416], [0.722, 5.889, -14.325], [-4.508, 6.988, -14.32], [-6.63, 4.913, -14.256], [2.838, 4.369, -12.996], [0.698, 4.271, -12.57], [-2.897, 5.436, -12.732], [-4.987, 3.268, -12.685], [-0.256, 2.168, -12.51], [-2.622, 3.185, -12.486], [-5.176, 5.537, -12.427], [1.582, 1.979, -10.448], [-1.939, 6.318, -10.417], [-1.662, 2.101, -10.172], [2.067, 4.093, -8.94], [-6.306, 4.168, -8.851], [-2.028, 4.243, -8.828], [-4.173, 4.199, -7.423], [4.136, 4.12, -7.383], [0.041, 4.197, -7.35], [-4.179, 6.241, -5.892], [-0.002, 2.067, -5.92], [-4.166, 2.119, -5.91], [-2.087, 2.087, -4.428], [-2.087, 6.262, -4.428], [-6.262, 6.262, -4.428], [-2.087, 4.174, -2.952], [-6.262, 4.174, -2.952], [2.087, 4.174, -2.952], [4.174, 4.174, -1.476], [0.0, 4.174, -1.476], [-4.174, 4.174, -1.476], [0.0, 2.087, 0.0], [-4.174, 2.087, 0.0], [-4.174, 6.262, 0.0], [-2.087, 6.262, 1.476], [2.087, 2.087, 1.476], [-2.087, 2.087, 1.476], [-6.262, 4.174, 2.952], [2.087, 4.174, 2.952], [-2.087, 4.174, 2.952], [0.0, 4.174, 4.428], [-4.174, 4.174, 4.428], [0.0, 0.0, 4.428], [-4.195, 2.099, 5.912], [-4.147, 6.246, 5.908], [-0.011, 2.09, 5.913], [2.104, 2.015, 7.349], [-2.115, 2.18, 7.381], [-2.084, 6.24, 7.423], [2.1, 4.178, 8.703], [-6.279, 4.129, 8.914], [-2.076, 4.217, 8.991], [-0.086, 0.299, 10.31], [0.147, 3.866, 10.338], [-4.222, 4.257, 10.541], [-5.895, 6.025, 12.052], [-2.257, 2.292, 12.059], [0.099, 2.072, 12.306], [2.169, 4.157, 12.36], [-5.326, 2.886, 12.702], [-2.808, 5.464, 12.694], [-6.609, 4.61, 13.91], [-1.545, 3.719, 13.908], [-4.526, 6.705, 13.924], [0.539, 5.792, 13.928], [-0.887, 1.046, 14.656], [1.077, 3.1, 14.664], [-4.077, 4.163, 14.829], [-1.993, 6.252, 14.919], [-2.474, 2.575, 16.283], [-5.681, 5.754, 16.29], [-0.403, 4.63, 16.339], [-3.585, 7.871, 16.343], [-5.101, 3.141, 17.1], [0.091, 2.074, 17.072], [-3.054, 5.191, 17.096], [2.185, 4.167, 17.057], [0.641, 5.742, 18.709], [-6.692, 4.691, 18.729], [-1.484, 3.622, 18.739], [-4.613, 6.777, 18.722], [-4.064, 4.181, 19.464], [1.152, 3.099, 19.465], [-2.015, 6.255, 19.462], [-0.951, 1.029, 19.506]]}, "structure_relaxed_in_r2scan": {"lattice_angstrom": [[4.174, 4.174, 0.0], [-8.349, 4.174, 0.0], [-3.672, -0.798, 36.08]], "species": ["Mo", "Mo", "Mo", "Mo", "Ir", "Ir", "Ir", "Ir", "P", "P", "Ir", "Ir", "Ir", "P", "P", "In", "In", "In", "P", "P", "P", "In", "In", "In", "P", "P", "P", "In", "In", "In", "P", "P", "P", "In", "In", "In", "P", "P", "P", "In", "In", "In", "P", "P", "P", "In", "In", "In", "P", "P", "P", "In", "In", "In", "P", "P", "P", "In", "In", "In", "P", "P", "Ir", "Ir", "P", "P", "Ir", "Ir", "Ir", "Ir", "Mo", "Mo", "Mo", "Mo", "Mo", "Mo", "Mo", "Mo", "Ir", "Ir", "Ir", "Ir", "Ir", "Ir", "Ir", "Ir", "Mo", "Mo", "Mo", "Mo"], "cartesian_positions_angstrom": [[-0.807, 1.351, -15.159], [-4.044, 4.421, -15.069], [1.155, 3.369, -15.055], [-1.916, 6.543, -15.079], [-1.426, 3.9, -14.402], [0.69, 5.968, -14.332], [-4.501, 7.06, -14.333], [-6.668, 4.925, -14.262], [2.848, 4.404, -12.971], [0.736, 4.292, -12.61], [-2.862, 5.558, -12.722], [-5.069, 3.251, -12.669], [-0.311, 2.241, -12.533], [-2.708, 3.286, -12.51], [-5.144, 5.543, -12.499], [1.564, 2.005, -10.51], [-1.989, 6.308, -10.344], [-1.666, 2.104, -10.196], [2.07, 4.093, -8.954], [-6.295, 4.216, -8.864], [-2.038, 4.221, -8.802], [-4.181, 4.194, -7.395], [4.142, 4.13, -7.396], [0.049, 4.185, -7.346], [-4.179, 6.256, -5.892], [-0.001, 2.064, -5.912], [-4.167, 2.108, -5.902], [-2.087, 2.087, -4.428], [-2.087, 6.262, -4.428], [-6.262, 6.262, -4.428], [-2.087, 4.174, -2.952], [-6.262, 4.174, -2.952], [2.087, 4.174, -2.952], [4.174, 4.174, -1.476], [0.0, 4.174, -1.476], [-4.174, 4.174, -1.476], [0.0, 2.087, 0.0], [-4.174, 2.087, 0.0], [-4.174, 6.262, 0.0], [-2.087, 6.262, 1.476], [2.087, 2.087, 1.476], [-2.087, 2.087, 1.476], [-6.262, 4.174, 2.952], [2.087, 4.174, 2.952], [-2.087, 4.174, 2.952], [0.0, 4.174, 4.428], [-4.174, 4.174, 4.428], [0.0, 0.0, 4.428], [-4.176, 2.096, 5.899], [-4.172, 6.248, 5.896], [-0.011, 2.092, 5.913], [2.096, 2.03, 7.369], [-2.11, 2.163, 7.393], [-2.087, 6.232, 7.371], [2.107, 4.181, 8.757], [-6.257, 4.1, 8.871], [-2.101, 4.236, 8.953], [-0.007, 0.297, 10.306], [0.085, 3.85, 10.315], [-4.228, 4.282, 10.512], [-5.87, 6.022, 12.023], [-2.205, 2.286, 12.053], [0.142, 2.077, 12.288], [2.196, 4.155, 12.323], [-5.299, 2.899, 12.671], [-2.774, 5.456, 12.666], [-6.614, 4.625, 13.91], [-1.481, 3.716, 13.904], [-4.486, 6.765, 13.895], [0.566, 5.747, 13.912], [-0.923, 1.039, 14.622], [1.174, 3.123, 14.638], [-4.051, 4.174, 14.718], [-1.956, 6.26, 14.856], [-2.468, 2.595, 16.24], [-5.614, 5.745, 16.257], [-0.374, 4.661, 16.306], [-3.542, 7.855, 16.308], [-5.055, 3.143, 17.023], [0.13, 2.076, 16.984], [-3.021, 5.18, 17.018], [2.22, 4.172, 16.98], [0.68, 5.745, 18.681], [-6.652, 4.69, 18.674], [-1.441, 3.633, 18.697], [-4.571, 6.787, 18.673], [-4.04, 4.19, 19.392], [1.189, 3.11, 19.36], [-1.984, 6.266, 19.383], [-0.912, 1.038, 19.432]]}}], "notes_on_the_results": {"notes": ["in cells 1, 2 and 4 the two interfaces together are rich in the semiconductor's anions, as the search could choose among a face's endings and add atoms; a real contact with fewer to draw on could have another barrier", "the search could add or remove atoms at the chemical potentials given, as if from a reservoir, and the interface energy includes what that gained; had the two crystals been their only source, with pure elements left over, the same cells would give 1.24 J/m², or less if those elements reacted in turn"]}, "run_times": ["structure search with the learned potential PET-MAD, 7 runs (90 to 209 atoms): 580 to 1,248 s each on 16 vCPUs (AMD EPYC, Intel Xeon).", "r²SCAN relaxation in our DFT code (205 atoms): 264 s on 60 vCPUs (AMD EPYC).", "r²SCAN single point in our DFT code (205 atoms): 294 s on 60 vCPUs (AMD EPYC).", "r²SCAN relaxation in our DFT code, 3 runs (90 to 157 atoms): 116 to 390 s each on 16 vCPUs (AMD EPYC).", "r²SCAN single point in our DFT code (157 atoms): 154 s on 60 vCPUs (AMD EPYC).", "r²SCAN single point in our DFT code, 2 runs (90 to 130 atoms): 142 to 291 s each on 16 vCPUs (AMD EPYC, Intel Xeon)."]}